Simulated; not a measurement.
{"formula": "Y2Ni4ZnP3", "space_group": "P-4m2", "property": "electric field gradients and quadrupole couplings", "method": {"name": "r²SCAN", "program": "our DFT code", "known_error": "In our tests on 74 crystals, 83 quadrupole couplings of various elements lay typically 10% from the measured ones, and within 25% four times in five, though small ones can be far off."}, "notes": ["The gradients are for atoms at rest. Vzz is the tensor's principal value of largest size. A coupling is the size of eQVzz/h, for the isotope's tabulated quadrupole moment Q (Stone, IAEA, INDC(NDS)-0833, 2021). A site's number counts its element's sites in the structure's order."], "caution": "Some of these results are doubtful; see the notes after them.", "values": {"sites": {"Y": {"Vzz_1e21_V_per_m2": -3.92, "asymmetry": 0.5}, "Ni1": {"Vzz_1e21_V_per_m2": 1.59, "asymmetry": 0.0, "isotope": "61Ni", "quadrupole_coupling_size_MHz": 6.22, "highest_NQR_line_MHz": 3.11}, "Ni2": {"Vzz_1e21_V_per_m2": 0.2, "asymmetry": 0.0, "isotope": "61Ni", "quadrupole_coupling_size_MHz": 0.768, "highest_NQR_line_MHz": 0.384}, "Ni3": {"Vzz_1e21_V_per_m2": -0.95, "asymmetry": 0.12, "isotope": "61Ni", "quadrupole_coupling_size_MHz": 3.73, "highest_NQR_line_MHz": 1.87}, "Zn": {"Vzz_1e21_V_per_m2": -4.63, "asymmetry": 0.0, "Vzz_axis": "along c", "isotope": "67Zn", "quadrupole_coupling_size_MHz": 13.6, "highest_NQR_line_MHz": 4.09}, "P1": {"Vzz_1e21_V_per_m2": -2.3, "asymmetry": 0.0}, "P2": {"Vzz_1e21_V_per_m2": -0.69, "asymmetry": 0.24}}}, "structure": {"cell": {"a": 3.886, "c": 9.448}, "sites": [["Y", "2g", 0, 0.5, 0.2447], ["Ni", "1a", 0, 0, 0], ["Ni", "1b", 0.5, 0.5, 0], ["Ni", "2g", 0, 0.5, 0.6348], ["Zn", "1c", 0.5, 0.5, 0.5], ["P", "1d", 0, 0, 0.5], ["P", "2g", 0, 0.5, 0.8686]], "relaxed_in": "r²SCAN", "starting_structure": "a calculated one from the Alexandria database"}, "ground_state": {"method": "r²SCAN", "program": "our DFT code", "energy_above_hull_meV_per_atom": 41, "magnetic_order": "none"}, "notes_on_the_results": {"notes": ["The gradient at Ni1, Ni2 and Ni3 is less sure than the known error says. In our repeats of gradients over 0.3 × 10²¹ V/m² that passed our other checks, our DFT code's and VASP's sizes differed by over a quarter at 17 of 48 sites of Ni and 12 of 44 of Ir, against 4% of all others.", "At Y, Ni1, Ni2, Ni3, P1 and P2, a coarser mesh of k-points may change the gradient by up to a quarter, or by 0.04 × 10²¹ V/m² where it is small."]}, "run_times": {"this_property": ["Our DFT code, r²SCAN single point with electric field gradients (10 atoms, 2,700 k-points): 31 s on 16 vCPUs (AMD EPYC).", "Our DFT code, r²SCAN single point with electric field gradients (10 atoms, 1,280 k-points): 62 s on 4 vCPUs (AMD EPYC).", "Together these used 12 vCPU-minutes."]}}